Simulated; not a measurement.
{"formula": "V3Ru5", "space_group": "Cmmm", "property": "electric field gradients and quadrupole couplings", "method": {"name": "r²SCAN", "program": "dft", "known_error": "In our tests on 74 crystals, 83 quadrupole couplings of various elements lay typically 10% from the measured ones, and within 25% four times in five, though small ones can be far off."}, "notes": ["The gradients are for atoms at rest. Vzz is the tensor's principal value of largest size. A coupling is the size of eQVzz/h, for the isotope's tabulated quadrupole moment Q (Stone, IAEA, INDC(NDS)-0833, 2021). A site's number counts its element's sites in the structure's order."], "caution": "Some of these results are doubtful; see the notes after them.", "values": {"sites": {"V1": {"Vzz_1e21_V_per_m2": -2.95, "asymmetry": 0.62, "Vzz_axis": "along c", "isotope": "51V", "quadrupole_coupling_size_MHz": 3.71, "highest_NQR_line_MHz": 0.763}, "V2": {"Vzz_1e21_V_per_m2": -0.68, "asymmetry": 0.21, "Vzz_axis": "along b", "isotope": "51V", "quadrupole_coupling_size_MHz": 0.85, "highest_NQR_line_MHz": 0.181}, "Ru1": {"Vzz_1e21_V_per_m2": 2.3, "asymmetry": 0.57, "isotope": "101Ru", "quadrupole_coupling_size_MHz": 25.6, "highest_NQR_line_MHz": 7.26}, "Ru2": {"Vzz_1e21_V_per_m2": 6.71, "asymmetry": 0.59, "isotope": "101Ru", "quadrupole_coupling_size_MHz": 74.6, "highest_NQR_line_MHz": 21.1}, "Ru3": {"Vzz_1e21_V_per_m2": -0.98, "asymmetry": 0.89, "isotope": "101Ru", "quadrupole_coupling_size_MHz": 10.9, "highest_NQR_line_MHz": 2.93}}}, "structure": {"cell": {"a": 6.759, "b": 8.02, "c": 3.974}, "sites": [["V", "2a", 0, 0, 0], ["V", "4j", 0, 0.2861, 0.5], ["Ru", "2b", 0.5, 0, 0], ["Ru", "4e", 0.25, 0.25, 0], ["Ru", "4h", 0.216, 0, 0.5]], "relaxed_in": "r²SCAN", "starting_structure": "a calculated one from the Open Quantum Materials Database"}, "ground_state": {"method": "r²SCAN", "program": "dft", "energy_above_hull_meV_per_atom": 71, "magnetic_order": "none"}, "notes_on_the_results": {"notes": ["By Löwdin's projections, V1's d orbitals hold 3.81 electrons, and dxy + dx²−y² − (dxz + dyz)/2 − dz² is −0.09, with z along the axis of Vzz; V2's d orbitals hold 3.80 electrons, and dxy + dx²−y² − (dxz + dyz)/2 − dz² is −0.06, with z along the axis of Vzz. These counts move charge from anions to cations, so they compare only between sites with like neighbours, and to about 0.03 electron. A positive imbalance makes Vzz more positive, but uneven p orbitals, which aren't counted, often outweigh it.", "At Ru1, Ru2 and Ru3, a coarser mesh of k-points may change the gradient by up to a quarter, or by 0.04 × 10²¹ V/m² where it is small.", "Where the asymmetry is near 1, Vzz's sign and axis say little.", "The remaining notes are on the crystal's structure and ground state.", "The crystal lies 71 meV per atom above another structure of this formula, one built by analogy with a form of Ru₅Si₃, in space group Pbam."]}, "run_times": {"this_property": ["r²SCAN single point with electric field gradients, 2 runs (8 atoms): 18 s (1,728 k-points) and 26 s (3,840 k-points) on 16 vCPUs (AMD EPYC).", "r²SCAN single point (8 atoms, 768 k-points): 32 s on 4 vCPUs (AMD EPYC).", "Together these used 14 vCPU-minutes."]}}